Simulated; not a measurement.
{"formula": "W2MoTe4Se2", "space_group": "P3m1", "property": "Seebeck coefficient against doping and temperature", "of": {"carriers": "holes"}, "method": {"name": "Boltzmann equation at a constant relaxation time, on HSE06's bands with spin–orbit coupling, as our own script fitted them to its levels and r²SCAN's", "program": "The DFT code and BoltzTraP2 26.3.1", "known_error": "In our tests on 16 doped crystals with gaps under 1 eV in r²SCAN, it missed 66 measured coefficients by 20 μV/K in the median, and nine in ten by under 70. Our checks add no k-points between the lines that a note describes, so a value can occasionally be off by several times what they show, above all where many bands cross near an edge, as in a supercell."}, "notes": ["The undoped values hang on the gap, and the coefficient above all on the assumption that electrons and holes have the same relaxation time. At 300 K they hold only for a perfect crystal, since a real one's defects can outnumber so few carriers.", "Each mass is that of one parabolic band with as many holes and the same conductivity or Seebeck coefficient. Those are of the holes alone, and count the undoped crystal's own among them.", "While one sign of carrier conducts, the coefficient depends on how the relaxation time changes with energy, and not on its length. The second set of values has scattering in proportion to the density of states, which in doped crystals missed measurements by more, nearly always falling short, and sometimes had the wrong sign.", "Doping only moves the Fermi level in the static crystal's bands, which is crude at 10²¹ per cm³. Phonon drag and polarons are left out, and whether the crystal can be so doped or so heated isn't calculated.", "The remaining notes are on the crystal's structure and ground state.", "The ground state's two gaps alone don't show whether spin–orbit coupling has inverted the bands.", "With spin–orbit coupling a gap in r²SCAN+rVV10 is usually too narrow, unless the bands are inverted, so it needn't be nearer the real one than the gap without."], "caution": "Some of these results are doubtful; see the notes after them.", "structure": {"cell": {"a": 3.451, "c": 21.482}, "sites": [["W", "1a", 0, 0, 0], ["W", "1a", 0, 0, 0.3481], ["Mo", "1b", "1/3", "2/3", 0.6654], ["Te", "1a", 0, 0, 0.5803], ["Te", "1a", 0, 0, 0.7505], ["Te", "1b", "1/3", "2/3", 0.0854], ["Te", "1b", "1/3", "2/3", 0.9146], ["Se", "1b", "1/3", "2/3", 0.2729], ["Se", "1b", "1/3", "2/3", 0.4233]], "relaxed_in": "r²SCAN+rVV10", "starting_structure": "a calculated one from the Alexandria database"}, "values": {"net_doping_per_cm3": [1e+18, 1e+19, 1e+20, 1e+21], "seebeck_coefficient_microvolt_per_K": {"300 K": [414, 217, 48, 21], "600 K": [81, 267, 95, 57], "900 K": [-98, 108, 141, 93]}, "seebeck_coefficient_with_scattering_by_density_of_states_microvolt_per_K": {"300 K": [403, 205, 30, -47], "600 K": [109, 246, 61, -63], "900 K": [-67, 105, 89, -57]}, "seebeck_coefficient_by_axis_microvolt_per_K": {"a": {"300 K": [414, 217, 48, 19], "600 K": [81, 267, 95, 54], "900 K": [-98, 108, 141, 91]}, "c": {"300 K": [null, null, null, null], "600 K": [null, null, null, null], "900 K": [null, null, null, null]}}, "conductivity_over_relaxation_time_1e18_per_ohm_m_s": {"300 K": [0.049, 0.48, 3.8, 11], "600 K": [0.1, 0.42, 3.4, 11], "900 K": [0.51, 0.56, 2.8, 11]}, "conductivity_over_relaxation_time_by_axis_1e18_per_ohm_m_s": {"a": {"300 K": [0.074, 0.73, 5.7, 16], "600 K": [0.15, 0.63, 5.1, 16], "900 K": [0.76, 0.83, 4.2, 16]}, "c": {"300 K": [null, null, null, null], "600 K": [null, null, null, null], "900 K": [null, null, null, null]}}, "undoped_seebeck_coefficient_microvolt_per_K": {"300 K": -199, "600 K": -130, "900 K": -124}, "undoped_seebeck_coefficient_with_scattering_by_density_of_states_microvolt_per_K": {"300 K": -201, "600 K": -85, "900 K": -91}, "undoped_seebeck_coefficient_by_axis_microvolt_per_K": {"a": {"300 K": -199, "600 K": -130, "900 K": -123}, "c": {"300 K": null, "600 K": null, "900 K": null}}, "undoped_conductivity_over_relaxation_time_1e18_per_ohm_m_s": {"300 K": 0.0011, "600 K": 0.1, "900 K": 0.52}, "undoped_conductivity_over_relaxation_time_by_axis_1e18_per_ohm_m_s": {"a": {"300 K": 0.0017, "600 K": 0.15, "900 K": 0.78}, "c": {"300 K": null, "600 K": null, "900 K": null}}, "undoped_carriers_of_each_sign_per_cm3": {"300 K": 8800000000000000.0, "600 K": 9.1e+17, "900 K": 5.4e+18}, "fermi_level_below_the_valence_band_top_eV": {"300 K": [-0.07, -0.01, 0.13, 0.46], "600 K": [-0.16, -0.06, 0.11, 0.43], "900 K": [-0.18, -0.13, 0.07, 0.4]}, "conductivity_mass_in_electron_masses": {"300 K": [0.57, 0.58, 0.74, 2.5], "600 K": [0.67, 0.68, 0.84, 2.5], "900 K": [0.83, 0.84, 1.0, 2.5]}, "seebeck_mass_in_electron_masses": {"300 K": [0.54, 0.52, 0.35, 0.7], "600 K": [0.44, 0.43, 0.36, 0.96], "900 K": [0.43, 0.42, 0.42, 1.1]}, "highest_power_factor_over_relaxation_time_1e10_W_per_m_K2_s": {"300 K": 2.4, "600 K": 4.1, "900 K": 9.7}, "doping_at_that_power_factor_per_cm3": {"300 K": 2e+19, "600 K": 4e+19, "900 K": 1e+21}, "seebeck_coefficient_at_that_power_factor_microvolt_per_K": {"300 K": 172, "600 K": 172, "900 K": 93}, "with_a_coefficient_of_at_least_100_microvolt_per_K": {"highest_power_factor_over_relaxation_time_1e10_W_per_m_K2_s": {"900 K": 5.6}, "doping_at_that_power_factor_per_cm3": {"900 K": 9e+19}, "seebeck_coefficient_at_that_power_factor_microvolt_per_K": {"900 K": 148}}, "gap_of_these_bands_eV": 0.38}, "ground_state": {"method": "r²SCAN+rVV10", "program": "dft", "energy_above_hull_meV_per_atom": 52, "magnetic_order": "none"}, "notes_on_the_results": {"notes": ["The bands are r²SCAN's, corrected by a fit to HSE06's own levels at 47 k-points. Near the edges the fit misses a point that is left out of it by about 6 meV, on average.", "The bands have a gap of 0.38 eV, against a gap of 0.21 eV in r²SCAN with spin–orbit coupling. HSE06 was made self-consistent on a thin k-mesh, which can widen a narrow gap by about 0.05 eV.", "The sums count the calculated bands' states within 1.2 eV of the band edges, with BoltzTraP2's limit on the Fermi function's argument (fd._FD_XMAX) set to 60. For the second set, our script finds the mean squared velocity at each energy in bins of 0.005 meV, on up to eight randomly shifted k-meshes.", "BoltzTraP2 interpolated the bands from 457 k-points that symmetry leaves distinct, and misses further points near the edges by about 1 meV. The crystal's lattice planes lie up to 21.5 Å apart, so each k-point near a band edge was put on a line of 16 across the zone, at right angles to those planes. As a check, the sums were repeated with lines of half as many, and with a Fourier series that is smoother from one line to the next, each time with other random shifts. That changes the given tables of Seebeck coefficients and conductivities by 5% or less, with a coefficient's size taken as at least 86 μV/K and at most 500. Any that it changes by over 5%, or doesn't give, is null, as is an axis's coefficient wherever its conductivity is. So is any mass or power factor that rests on one, or itself changes by over 10%, or whose best doping isn't settled. The values along an axis are null wherever it conducts under 2% as well as the best, since the fit's errors of a few meV can exceed the bands' own dispersion along it.", "The undoped crystal's own electrons and holes change the coefficient by 10 μV/K or more up to 10¹⁹ per cm³ at 600 K and up to 10¹⁹ at 900 K, and the second set's often at heavier doping and lower temperature too. Those values, of which some even have their sign reversed, hang on the gap, and on giving electrons and holes the same relaxation time.", "The values without an axis are for grains of all orientations side by side. It can conduct under 5% as well along c as it does at best, so the coefficient there is of little use, and a few carriers of the other sign can set it.", "The highest power factor is sought among the dopings of 10¹⁷ to 10²¹ per cm³ that give the coefficient the carriers' own sign, and leave the Fermi level within 0.5 eV of the gap. At 900 K it is still rising at one of those limits. At 900 K its coefficient is under 100 μV/K in size, so the carriers' own conduction of heat would leave a poor thermoelectric.", "The remaining notes are on the crystal's structure and ground state.", "In r²SCAN+rVV10, a gap as narrow as this crystal's is often half the real one, or less."]}, "run_times": {"this_property": ["r²SCAN single point, 2 runs (9 atoms): 12 s (98 k-points) and 17 s (225 k-points) on 4 vCPUs (AMD EPYC).", "r²SCAN single point with band energies, 2 runs (9 atoms, 144 k-points): 17 s (bands at 14 k-points) and 33 s (bands at 78 k-points) on 4 vCPUs (AMD EPYC).", "r²SCAN+SOC single point with band energies, 4 runs (9 atoms, 144 k-points): from 14 s (bands at 5 k-points) to 26 s (bands at 38 k-points) on 16 vCPUs (AMD EPYC), summing to 79 s.", "Gaussian-process model of a hybrid's correction to the bands, 4 runs: 1 to 2 s each on 4 vCPUs (AMD EPYC), summing to 5 s.", "HSE06+SOC single point with band energies, 4 runs (9 atoms, 25 k-points, light settings): from 3.2 min (bands at 9 k-points) to 4.9 min (bands at 12 k-points) on 16 vCPUs (AMD EPYC), summing to 16 min.", "r²SCAN+SOC single point with band energies, 4 runs (9 atoms, 144 k-points): from 62 s to 74 s (both of those: bands at 99 k-points) on 16 vCPUs (Intel Xeon), summing to 4.6 min.", "BoltzTraP2, band interpolation and Boltzmann transport, 3 runs (9 atoms, 14 bands): from 19 s (237 irreducible k-points) to 52 s (457 irreducible k-points) on 4 vCPUs (AMD EPYC), summing to 2.0 min.", "Together these used 6.0 vCPU-hours."]}}